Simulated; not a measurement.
{"formula": "CsAl(NH2)4", "space_group": "P4/n", "property": "Seebeck coefficient against doping and temperature", "of": {"carriers": "electrons"}, "method": {"name": "Boltzmann equation at a constant relaxation time, on r²SCAN's bands with spin–orbit coupling and without rVV10", "program": "The DFT code and BoltzTraP2 26.3.1", "known_error": "In our only tests with gaps over 1 eV in r²SCAN, on three oxides and TiCoSb, whose gaps reach 2.2 eV, it fell short of all 14 measured coefficients, typically by a third."}, "notes": ["BoltzTraP2 interpolated the bands from 102 k-points that symmetry leaves distinct, and misses further points near the edges by about 1 meV.", "Each mass is that of one parabolic band with as many electrons and the same conductivity or Seebeck coefficient.", "The values without an axis are for grains of all orientations side by side.", "While one sign of carrier conducts, the coefficient depends on how the relaxation time changes with energy, and not on its length. The second set of values has scattering in proportion to the density of states, which in doped crystals missed measurements by more, nearly always falling short, and sometimes had the wrong sign.", "The highest power factor is sought among the dopings of 10¹⁷ to 10²¹ per cm³ that give the coefficient the carriers' own sign, and leave the Fermi level within 0.5 eV of the gap.", "Doping only moves the Fermi level in the static crystal's bands, which is crude at 10²¹ per cm³. Phonon drag and polarons are left out, and whether the crystal can be so doped or so heated isn't calculated.", "The remaining notes are on the crystal's structure and ground state.", "The gap in r²SCAN+rVV10 is typically 20 to 30% too narrow, by our tests."], "caution": "Some of these results are doubtful; see the notes after them.", "structure": {"origin_choice": 2, "cell": {"a": 7.392, "c": 5.208}, "sites": [["Cs", "2c", 0.25, 0.25, 0.2486], ["Al", "2a", 0.25, 0.75, 0], ["N", "8g", 0.0763, 0.6696, 0.2284], ["H", "8g", 0.0341, 0.4101, 0.7958], ["H", "8g", 0.0702, 0.7279, 0.4043]], "relaxed_in": "r²SCAN+rVV10", "starting_structure": "a calculated one from the Materials Project"}, "values": {"net_doping_per_cm3": [1e+18, 1e+19, 1e+20, 1e+21], "seebeck_coefficient_microvolt_per_K": {"300 K": [-379, -191, -57, null], "600 K": [-469, -275, -107, null], "900 K": [-523, -326, -146, null]}, "seebeck_coefficient_with_scattering_by_density_of_states_microvolt_per_K": {"300 K": [-330, -150, -36, null], "600 K": [-420, -228, -72, null], "900 K": [-472, -277, -104, null]}, "seebeck_coefficient_by_axis_microvolt_per_K": {"a": {"300 K": [-379, -191, -57, null], "600 K": [-469, -274, -107, null], "900 K": [-522, -326, -146, null]}, "c": {"300 K": [-380, -191, -58, null], "600 K": [-470, -275, -108, null], "900 K": [-523, -327, -147, null]}}, "conductivity_over_relaxation_time_1e18_per_ohm_m_s": {"300 K": [0.067, 0.67, 6.3, null], "600 K": [0.065, 0.65, 6.2, null], "900 K": [0.063, 0.63, 6.1, null]}, "conductivity_over_relaxation_time_by_axis_1e18_per_ohm_m_s": {"a": {"300 K": [0.069, 0.68, 6.5, null], "600 K": [0.067, 0.66, 6.4, null], "900 K": [0.065, 0.64, 6.2, null]}, "c": {"300 K": [0.064, 0.64, 6.1, null], "600 K": [0.063, 0.62, 6.0, null], "900 K": [0.061, 0.61, 5.9, null]}}, "fermi_level_above_the_conduction_band_bottom_eV": {"300 K": [-0.05, 0.02, 0.18, null], "600 K": [-0.15, -0.02, 0.17, null], "900 K": [-0.28, -0.09, 0.15, null]}, "conductivity_mass_in_electron_masses": {"300 K": [0.42, 0.42, 0.44, null], "600 K": [0.43, 0.43, 0.45, null], "900 K": [0.44, 0.45, 0.46, null]}, "seebeck_mass_in_electron_masses": {"300 K": [0.41, 0.41, 0.42, null], "600 K": [0.41, 0.42, 0.42, null], "900 K": [0.42, 0.42, 0.42, null]}, "highest_power_factor_over_relaxation_time_1e10_W_per_m_K2_s": {"300 K": 2.7, "600 K": 7.3, "900 K": 13}, "doping_at_that_power_factor_per_cm3": {"300 K": 2e+19, "600 K": 6e+19, "900 K": 1e+20}, "seebeck_coefficient_at_that_power_factor_microvolt_per_K": {"300 K": -131, "600 K": -136, "900 K": -139}, "gap_of_these_bands_eV": 4.07}, "ground_state": {"method": "r²SCAN+rVV10", "program": "dft", "energy_above_hull_meV_per_atom": 0, "magnetic_order": "none"}, "notes_on_the_results": {"notes": ["The bands have a gap of 4.07 eV, against a gap of 4.07 eV without spin–orbit coupling.", "Within 0.3 eV of their bottom, the conduction bands have minima at Γ (one valley).", "A null Seebeck coefficient at one doping is where the Fermi level would lie over 0.5 eV beyond the gap, which wasn't calculated."]}, "run_times": {"this_property": ["r²SCAN single point (28 atoms, 45 k-points): 7 s on 4 vCPUs (AMD EPYC).", "r²SCAN single point (28 atoms, 128 k-points): 6 s on 16 vCPUs (AMD EPYC).", "r²SCAN single point with band energies, 2 runs (28 atoms, 45 k-points): 5 s (bands at 48 k-points) and 5 s (bands at 28 k-points) on 16 vCPUs (AMD EPYC).", "r²SCAN single point with band energies (28 atoms, 45 k-points, bands at 15 k-points): 9 s on 4 vCPUs (AMD EPYC).", "r²SCAN+SOC single point with band energies, 3 runs (28 atoms, 45 k-points): from 12 s (bands at 23 k-points) to 20 s (bands at 85 k-points) on 16 vCPUs (AMD EPYC), summing to 45 s.", "BoltzTraP2, band interpolation and Boltzmann transport (28 atoms, 10 bands, 102 irreducible k-points): 4 s on 4 vCPUs (Intel Xeon).", "BoltzTraP2, band interpolation and search for valleys (28 atoms, 10 bands, 102 irreducible k-points): 2 s on 4 vCPUs (Intel Xeon).", "Together these used 18 vCPU-minutes."]}}